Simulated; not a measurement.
{"formula": "CoIr2Al3", "space_group": "P4/mmm", "property": "plasma frequency and Fermi velocity", "method": {"name": "r²SCAN", "program": "The DFT code and BoltzTraP2 26.3.1", "known_error": "In our tests on 28 metals, its plasma frequencies missed the measured ones by 13% in the median and were mostly too high, most of all in the magnets Fe and FeSn, at 1.7 and 2.6 times the measured."}, "notes": ["BoltzTraP2 interpolated the bands from 3366 irreducible k-points. The sums over the Fermi surface are at 300 K, without spin–orbit coupling. The plasma frequency is Drude's, unscreened. All electrons are taken to have one mean free path λ, which isn't calculated. Correlations that make electrons heavier are left out.", "These are the figures of the magnetic order that is given, and can change much with that order.", "The remaining notes are on the crystal's structure and ground state.", "r²SCAN puts the magnetic metals Cr, Fe and Co too low in energy beside many of their compounds, so one that has been made can seem unstable, most of all where that element is among its competing phases.", "r²SCAN can give a metal moments that are too large, or that the real one lacks, and can choose the wrong order."], "caution": "The crystal's structure or ground state is in some doubt; see the notes after the results.", "structure": {"cell": {"a": 2.954, "c": 8.781}, "sites": [["Co", "1a", 0, 0, 0], ["Ir", "2g", 0, 0, 0.3275], ["Al", "1d", 0.5, 0.5, 0.5], ["Al", "2h", 0.5, 0.5, 0.1529]], "relaxed_in": "r²SCAN", "starting_structure": "a calculated one from the Open Quantum Materials Database"}, "values": {"plasma_frequency_eV": 4.1, "rms_fermi_velocity_1e5_m_per_s": 7.27, "resistivity_times_mean_free_path_1e-16_ohm_m2": 22.3, "lowest_plasma_frequency_eV": 3.16, "highest_plasma_frequency_eV": 4.5, "resistivity_times_mean_free_path_along_best_axis_1e-16_ohm_m2": 18.1, "resistivity_times_mean_free_path_along_worst_axis_1e-16_ohm_m2": 42.4}, "ground_state": {"method": "r²SCAN", "program": "dft", "energy_above_hull_meV_per_atom": 8, "magnetic_order": "antiferromagnetic", "kind_of_order_is_decided_in_this_method": false}, "notes_on_the_results": {"notes": ["The plasma frequency is 4.50 eV in the ab plane and 3.16 along c, with a root mean square of 4.10. On their own k-mesh, these sums have 0.16 states per eV and atom at the Fermi level.", "The resistivity times λ is 18.1 × 10⁻¹⁶ Ω m² in the ab plane and 42.4 along c, with a harmonic mean of 22.3.", "The remaining notes are on the crystal's structure and ground state.", "The magnetic order is undecided, since the lowest states are too close to rank with confidence."]}, "run_times": {"this_property": ["r²SCAN single point with band energies, 24 runs (24 atoms, 288 k-points, spin-polarised): from 26 s (bands at 42 k-points) to 96 s (bands at 320 k-points) on 16 vCPUs (AMD EPYC), summing to 26 min.", "BoltzTraP2, band interpolation and Boltzmann transport, 5 runs (24 atoms): from 9 s (36 bands, 42 irreducible k-points) to 41 s (36 bands, 1,328 irreducible k-points) on 4 vCPUs (AMD EPYC), summing to 1.9 min.", "BoltzTraP2, band interpolation and Boltzmann transport (24 atoms, 36 bands, 3,366 irreducible k-points): 75 s on 32 vCPUs (AMD EPYC).", "Together these used 7.6 vCPU-hours."]}}